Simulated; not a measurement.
{"formula": "ReCl3", "space_group": "R-3m", "property": "relaxed structure and ground state", "method": {"name": "B3LYP", "program": "dft", "in_general": "The crystal is relaxed with density functional theory in a plane-wave PAW code, using B3LYP, a hybrid functional that was fitted to molecules, with a fifth of exact exchange, with spin. DFT starts from a learned potential's guess (PET-MAD or PET-OMat) where that lies near the starting structure, and from the starting structure too where the guess goes far. A few collinear magnetic orders are tried wherever a moment survives, and the relaxation keeps the starting symmetry unless such an order lowers it. All this is at 0 K, for perfectly ordered crystals, without zero-point energy, spin–orbit coupling, a Hubbard U or long-range dispersion forces. Here r²SCAN relaxes each crystal first and searches its magnetic orders. B3LYP then relaxes it again on a coarser k-mesh, and its energy is corrected to the usual mesh by the change that r²SCAN shows between the two. In HSE06, where we tested it, that leaves an error of about 2 meV per atom in an insulator, and up to 20 in a metal. Where both functionals give a crystal no moments and a gap of over 0.15 eV, and r²SCAN shows that the coarser mesh displaces its structure, that is corrected in the same way."}, "caution": "Some of these results are doubtful; see the notes after them.", "values": {"volume_Å3_per_atom": 47.58, "density_g_per_cm3": 2.55, "formation_energy_eV_per_atom": -0.816, "band_gap_eV": 2.29, "least_direct_gap_eV": 2.31, "magnetic_order": "none"}, "structure": {"cell": {"a": 10.49, "c": 35.943}, "sites": [["Re", "18h", 0.077, 0.923, 0.299], ["Cl", "18h", 0.1056, 0.8944, 0.2376], ["Cl", "18h", 0.1064, 0.8936, 0.364], ["Cl", "18h", 0.1544, 0.8456, 0.7005]], "relaxed_in": "B3LYP", "starting_structure": "a measured one from the Crystallography Open Database", "before_relaxation": {"space_group": "R-3m", "cell": {"a": 10.33, "c": 20.36}, "sites": [["Re", "18h", 0.0803, 0.9197, 0.2738], ["Cl", "18h", 0.0957, 0.9043, 0.1622], ["Cl", "18h", 0.1041, 0.8959, 0.3898], ["Cl", "18h", 0.1585, 0.8415, 0.7213]]}}, "measured": ["The calculation began from the structure of COD 4343759 (Cotton and Mague, Inorganic Chemistry 3, 1402, 1964)."], "notes_on_the_results": {"notes": ["Relaxed ReCl₃: space group R-3m, 24 atoms in the primitive cell, 47.58 Å³ per atom, 2.55 g/cm³", "Neighbours: Re has 5 Cl (4 at 2.27 to 2.43 and 1 at 2.73 Å) and 2 Re at 2.42 Å. Cl1 has 1 Re at 2.27 Å. Cl2 has 2 Re at 2.40 and 2.73 Å (106° apart). Cl3 has 2 Re at 2.43 Å (60° apart).", "The strongest bonds, judged by their lengths, form layers, and the shortest contact between those is Cl–Cl at 6.57 Å.", "DFT ends in this structure both from the starting structure and from a learned potential's guess. Those two relaxations were in r²SCAN, from whose result B3LYP went on.", "Formation energy: −0.816 eV per atom, from hcp Re (space group P6_3/mmc) and Cl₂ molecules.", "Magnetism: no moments. No lower state with moments came from a search in r²SCAN.", "r²SCAN had relaxed the crystal to 27.68 Å³ per atom.", "Band gap (B3LYP): 2.29 eV, indirect, from the zone-boundary point k = (0.5, 0, 0.5) to the zone-boundary point k = (0, 0, 1.5). The least direct gap is 2.31 eV, at the zone-boundary point k = (0.5, 0, 0.5). On this structure r²SCAN's gap is 1.31 eV, and its least direct gap is 1.33 eV. Here k is in the reciprocal axes of the conventional cell."], "on_the_method": {"caveats": ["Its layers, chains or molecules are all but unbound in this functional, so its volume probably depends on where the relaxation stopped."]}}, "run_times": {"this_calculation": ["r²SCAN single point, 4 runs (24 atoms): from 9 s (16 k-points, light settings) to 21 s (3×3×3 k-mesh, spin-polarised) on 4 vCPUs (AMD EPYC), summing to 64 s.", "r²SCAN single point, 2 runs (24 atoms): 9 s (4×4×4 k-mesh) and 19 s (16 k-points, spin-polarised, light settings) on 16 vCPUs (AMD EPYC).", "r²SCAN relaxation, 4 runs (24 atoms): from 6 s (3×3×3 k-mesh, 4 steps) to 16 s (3×3×3 k-mesh, 8 steps) on 16 vCPUs (AMD EPYC), summing to 39 s.", "B3LYP relaxation (24 atoms, 2×2×2 k-mesh, 18 steps): 3.0 min on 16 vCPUs (AMD EPYC).", "B3LYP relaxation (24 atoms, 9 k-points, 2 steps): 1.8 min on 32 vCPUs (AMD EPYC).", "r²SCAN single point with band energies, 2 runs (24 atoms, 16 k-points): 8 s (bands at 13 k-points) and 9 s (bands at 9 k-points) on 16 vCPUs (AMD EPYC).", "B3LYP single point with band energies (24 atoms, 9 k-points, bands at 2 k-points): 29 s on 32 vCPUs (AMD EPYC).", "Together these used 2.5 vCPU-hours."]}}